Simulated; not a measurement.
{"formula": "Ag3SiF7", "space_group": "Cm", "property": "Seebeck coefficient against doping and temperature", "of": {"carriers": "holes"}, "method": {"name": "Boltzmann equation at a constant relaxation time, on r²SCAN's bands with spin–orbit coupling", "program": "The DFT code and BoltzTraP2 26.3.1", "known_error": "In our only tests with gaps over 1 eV in r²SCAN, on three oxides and TiCoSb, whose gaps reach 2.2 eV, it fell short of all 14 measured coefficients, typically by a third."}, "notes": ["BoltzTraP2 interpolated the bands from 175 k-points that symmetry leaves distinct, and misses further points near the edges by about 1 meV.", "Each mass is that of one parabolic band with as many holes and the same conductivity or Seebeck coefficient.", "The values without an axis are for grains of all orientations side by side. In so low a symmetry the axes are the conductivity's principal ones, which are found anew at each doping and temperature.", "While one sign of carrier conducts, the coefficient depends on how the relaxation time changes with energy, and not on its length. The second set of values has scattering in proportion to the density of states, which in doped crystals missed measurements by more, nearly always falling short, and sometimes had the wrong sign.", "Doping only moves the Fermi level in the static crystal's bands, which is crude at 10²¹ per cm³. Phonon drag and polarons are left out, and whether the crystal can be so doped or so heated isn't calculated.", "The remaining notes are on the crystal's structure and ground state.", "r²SCAN puts Cu's and Ag's filled d levels too high, so such a compound's gap is typically 1 to 2 eV too narrow, and can close."], "caution": "Some of these results are doubtful; see the notes after them.", "values": {"net_doping_per_cm3": [1e+18, 1e+19, 1e+20, 1e+21], "seebeck_coefficient_microvolt_per_K": {"300 K": [740, 542, 345, 158], "600 K": [805, 607, 408, 211], "900 K": [825, 637, 439, 240]}, "seebeck_coefficient_with_scattering_by_density_of_states_microvolt_per_K": {"300 K": [679, 481, 285, 107], "600 K": [764, 566, 368, 174], "900 K": [454, 605, 411, 214]}, "seebeck_coefficient_by_axis_microvolt_per_K": {"best conducting": {"300 K": [744, 546, 349, 164], "600 K": [809, 610, 412, 215], "900 K": [834, 640, 442, 242]}, "second": {"300 K": [738, 540, 343, 150], "600 K": [794, 596, 397, 198], "900 K": [798, 625, 427, 227]}, "third": {"300 K": [713, 514, 316, 122], "600 K": [788, 590, 392, 197], "900 K": [787, 634, 437, 241]}}, "conductivity_over_relaxation_time_1e18_per_ohm_m_s": {"300 K": [0.0041, 0.041, 0.4, 3.6], "600 K": [0.0027, 0.027, 0.27, 2.5], "900 K": [0.0019, 0.019, 0.19, 1.8]}, "conductivity_over_relaxation_time_by_axis_1e18_per_ohm_m_s": {"best conducting": {"300 K": [0.0091, 0.091, 0.9, 8.2], "600 K": [0.0063, 0.063, 0.62, 5.8], "900 K": [0.0046, 0.045, 0.45, 4.3]}, "second": {"300 K": [0.0019, 0.019, 0.19, 1.7], "600 K": [0.0012, 0.012, 0.12, 1.1], "900 K": [0.00083, 0.0082, 0.081, 0.75]}, "third": {"300 K": [0.0012, 0.012, 0.11, 0.92], "600 K": [0.00064, 0.0064, 0.063, 0.55], "900 K": [0.00044, 0.0043, 0.043, 0.4]}}, "undoped_seebeck_coefficient_microvolt_per_K": {"900 K": -841}, "undoped_seebeck_coefficient_with_scattering_by_density_of_states_microvolt_per_K": {"900 K": -882}, "undoped_seebeck_coefficient_by_axis_microvolt_per_K": {"best conducting": {"900 K": -796}, "second": {"900 K": -896}, "third": {"900 K": -833}}, "undoped_conductivity_over_relaxation_time_1e18_per_ohm_m_s": {"900 K": 0.00068}, "undoped_conductivity_over_relaxation_time_by_axis_1e18_per_ohm_m_s": {"best conducting": {"900 K": 0.00071}, "second": {"900 K": 0.0007}, "third": {"900 K": 0.00064}}, "undoped_carriers_of_each_sign_per_cm3": {"900 K": 1.5e+16}, "fermi_level_below_the_valence_band_top_eV": {"300 K": [-0.16, -0.1, -0.04, 0.03], "600 K": [-0.39, -0.27, -0.15, -0.02], "900 K": [-0.63, -0.45, -0.27, -0.08]}, "conductivity_mass_in_electron_masses": {"300 K": [6.9, 7.0, 7.0, 7.8], "600 K": [10, 10, 11, 11], "900 K": [15, 15, 15, 16]}, "seebeck_mass_in_electron_masses": {"300 K": [6.8, 6.8, 6.8, 6.6], "600 K": [5.6, 5.6, 5.6, 5.3], "900 K": [4.7, 4.7, 4.7, 4.5]}, "highest_power_factor_over_relaxation_time_1e10_W_per_m_K2_s": {"300 K": 9.0, "600 K": 11, "900 K": 10}, "doping_at_that_power_factor_per_cm3": {"300 K": 9e+20, "600 K": 1e+21, "900 K": 1e+21}, "seebeck_coefficient_at_that_power_factor_microvolt_per_K": {"300 K": 170, "600 K": 211, "900 K": 240}, "gap_of_these_bands_eV": 1.6}, "structure": {"cell": {"a": 7.152, "b": 7.198, "c": 5.945, "beta": 111.52}, "sites": [["Ag", "2a", 0, 0, 0], ["Ag", "4b", 0.0599, 0.2254, 0.4437], ["Si", "2a", 0.5027, 0, 0.9668], ["F", "2a", -0.0767, 0, 0.5881], ["F", "2a", 0.3993, 0, 0.1877], ["F", "2a", 0.6093, 0, 0.7573], ["F", "4b", 0.168, 0.3337, 0.1284], ["F", "4b", 0.3427, 0.1677, 0.8193]], "relaxed_in": "r²SCAN", "starting_structure": "a calculated one from the Alexandria database"}, "ground_state": {"method": "r²SCAN", "program": "dft", "energy_above_hull_meV_per_atom": 26, "magnetic_order": "none"}, "notes_on_the_results": {"notes": ["The undoped crystal's own electrons and holes change the coefficient by 10 μV/K or more up to 10¹⁸ per cm³ at 900 K, and the second set's often at heavier doping and lower temperature too. Those values hang on the gap, and on giving electrons and holes the same relaxation time. r²SCAN usually makes a gap too narrow. HSE06 gives these bands a gap of 2.96 eV.", "The holes are so heavy that they may hop rather than move in bands, which the calculation assumes.", "The bands have a gap of 1.60 eV, against a gap of 1.68 eV without spin–orbit coupling.", "Within 0.3 eV of their top, the valence bands have maxima at a point near k = (1, 0.17, −0.5) (one valley, in one spin–orbit branch), at the zone-boundary point k = (1, 0, −0.5) (one valley, in one spin–orbit branch, 0.02 eV lower), at a point near k = (0.01, 0.57, −0.5) (2 valleys, in one spin–orbit branch, 0.18 eV lower) and at the zone-boundary point k = (0, 0, 0.5) (one valley, in one spin–orbit branch, 0.25 eV lower). Here k is in the reciprocal axes of the conventional cell. Valleys with a barrier of under 15 meV between them count as one. Where the coupling parts the spins, a valley that is named for a point may lie beside it.", "The undoped values hang on the gap, and the coefficient above all on the assumption that electrons and holes have the same relaxation time. At 900 K they hold only for a perfect crystal, since a real one's defects can outnumber so few carriers. At 900 K the coefficient can be tens of μV/K off, since the sums count no state over 18 kT from the Fermi level. At 300 and 600 K the gap is too wide for the sums to give them.", "The highest power factor is sought among the dopings of 10¹⁷ to 10²¹ per cm³ that give the coefficient the carriers' own sign, and leave the Fermi level within 0.5 eV of the gap. At 600 and 900 K it is still rising at one of those limits.", "The remaining notes are on the crystal's structure and ground state.", "The crystal's relaxation moved far from the starting structure."]}, "run_times": {"this_property": ["r²SCAN+SOC single point with band energies, 3 runs (11 atoms, 75 k-points): from 14 s (bands at 94 k-points) to 23 s (bands at 88 k-points) on 16 vCPUs (AMD EPYC), summing to 51 s.", "BoltzTraP2, band interpolation and Boltzmann transport (11 atoms, 20 bands, 175 irreducible k-points): 10 s on 4 vCPUs (AMD EPYC).", "BoltzTraP2, band interpolation and search for valleys (11 atoms, 20 bands, 175 irreducible k-points): 4 s on 4 vCPUs (AMD EPYC).", "Together these used 15 vCPU-minutes."]}}